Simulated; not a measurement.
{"formula": "IrP3", "space_group": "Im-3", "property": "lattice thermal conductivity", "of": {"temperature_K": 300}, "method": {"name": "the phonons' Boltzmann equation with three-phonon, four-phonon and isotope scattering, and wave-like tunnelling between branches, on forces from r²SCAN", "program": "The DFT code, phono3py 4.13 and FourPhonon 1.3, with our own scripts for the force constants and the isotopes' scattering", "known_error": "In our test of r²SCAN near 300 K on 44 crystals that are bonded in three dimensions, it lay typically 13% above single crystals' measured values and 50% above polycrystals', and one in ten was off by a factor of 2. Our tests used an earlier version of our scripts."}, "notes": ["The conductivity is a mean over directions, for the perfect lattice as it is at 0 K, whether or not that survives to this temperature.", "The force constants were fitted to the forces in 54 randomly displaced supercells, with Born charges found by perturbation theory with r²SCAN.", "The strongest bonds set the cubic forces' share, which says little of a loosely held atom.", "The carriers' medians are weighted by the heat that each mode carries, and that of the free path needn't be the product of the other two. These medians follow whichever modes still carry the heat, so more scattering can raise them.", "Branches are counted from the lowest at each wavevector.", "The phonons' mesh has 343 wavevectors, and a listed mode's share of the heat is that of all its equivalent wavevectors together. The modes nearest Γ also stand for the longer waves that the mesh misses, so their shares, and those of the lowest frequencies, depend on the mesh.", "Tunnelling between branches is in the conductivity, and is left out of the shares of the heat and of the medians.", "The grains' walls are taken to scatter every phonon.", "Wavevectors q are in the reciprocal axes of the conventional cell.", "The values leave out spin–orbit coupling."], "caution": "The crystal's structure or ground state is in some doubt; see the notes after the results.", "values": {"conductivity_W_per_m_K": null, "isotopically_pure_conductivity_W_per_m_K": null, "conductivity_in_100_nm_grains_W_per_m_K": 12, "frequency_below_which_heat_is_carried_in_100_nm_grains_cm-1": {"50%": 105, "90%": 258}, "percent_of_heat_by_the_lowest_three_branches_in_100_nm_grains": 64, "lattice_thermal_diffusivity_mm2_per_s": null, "isochoric_heat_capacity_MJ_per_m3_K": 2.08, "heat_carriers": null, "frequency_below_which_heat_is_carried_cm-1": {"50%": 60, "90%": 132}, "percent_of_heat_by_frequency_cm-1": {"0 to 40": 20, "40 to 60": 31, "60 to 80": 11, "80 to 100": 16, "100 to 120": 9, "120 to 140": 4, "140 to 160": 4, "160 to 180": 2, "over 180": 3}, "percent_of_heat_by_branch": {"1": 33, "2": 28, "3": 26, "4": 3, "5": 2, "6": 1, "7 to 48": 7}, "modes_that_carry_the_most_heat": [{"branch": 3, "at": "q = (1/7, 1/7, 0)", "equivalent_wavevectors": 12, "frequency_cm-1": 57, "speed_km_per_s": 6.5, "lifetime_ps": 170, "percent_of_heat": 15.4}, {"branch": 1, "at": "q = (1/7, 1/7, 0)", "equivalent_wavevectors": 12, "frequency_cm-1": 35, "speed_km_per_s": 4.0, "lifetime_ps": 370, "percent_of_heat": 12.8}, {"branch": 2, "at": "q = (1/7, 1/7, 0)", "equivalent_wavevectors": 12, "frequency_cm-1": 35, "speed_km_per_s": 4.1, "lifetime_ps": 200, "percent_of_heat": 7.4}, {"branch": 1, "at": "q = (2/7, 1/7, 1/7)", "equivalent_wavevectors": 24, "frequency_cm-1": 59, "speed_km_per_s": 3.9, "lifetime_ps": 110, "percent_of_heat": 5.2}, {"branch": 2, "at": "q = (2/7, 1/7, 1/7)", "equivalent_wavevectors": 24, "frequency_cm-1": 60, "speed_km_per_s": 3.9, "lifetime_ps": 100, "percent_of_heat": 5.0}, {"branch": 3, "at": "q = (2/7, 1/7, 1/7)", "equivalent_wavevectors": 24, "frequency_cm-1": 94, "speed_km_per_s": 5.6, "lifetime_ps": 47, "percent_of_heat": 4.5}, {"branch": 2, "at": "q = (2/7, 0, 0)", "equivalent_wavevectors": 6, "frequency_cm-1": 48, "speed_km_per_s": 3.9, "lifetime_ps": 190, "percent_of_heat": 2.5}, {"branch": 1, "at": "q = (2/7, 0, 0)", "equivalent_wavevectors": 6, "frequency_cm-1": 48, "speed_km_per_s": 3.9, "lifetime_ps": 180, "percent_of_heat": 2.5}], "heat_capacity_weighted_anharmonic_linewidth_percent_of_frequency": 0.26, "cubic_forces_at_classical_thermal_displacements_percent_of_harmonic": 10, "four_phonon_percent_of_heat_carrying_phonons_scattering": null, "tunnelling_percent_of_conductivity": null}, "structure": {"cell": {"a": 8.043}, "sites": [["Ir", "8c", 0.25, 0.25, 0.25], ["P", "24g", 0, 0.1392, 0.3542]], "relaxed_in": "r²SCAN", "starting_structure": "a calculated one from the Materials Project"}, "ground_state": {"method": "r²SCAN", "program": "dft", "energy_above_hull_meV_per_atom": 0, "magnetic_order": "none"}, "notes_on_the_results": {"notes": ["The isotopes' scattering is by Tamura's formula, with each atom's density of modes from our own sum over 20,833 wavevectors, in place of phono3py's widths. The Boltzmann equation's time includes two further solutions that were made as checks.", "The bulk crystal's conductivity isn't settled, since in the relaxation-time approximation it changes by 12% between a coarser mesh of phonons and this one. That goes for the figures that rest on it too, and the value in grains and the shares of the heat are only rough.", "The conductivity would be 2% higher without four-phonon scattering, and unchanged in the relaxation-time approximation.", "Our own correction for the longest sound waves, which phono3py's mesh samples poorly, gives 19% of the conductivity.", "By the fitted force constants, the lowest optical mode at Γ is 144 cm⁻¹, with 95% of its kinetic energy on Ir; and the lowest mode of the waves that double the cell, at N, is 104 cm⁻¹, moving the atoms mostly across the wavevector, with 77% of its kinetic energy on Ir and 23% on P.", "A separate calculation of its harmonic spectrum, by frozen waves, found no imaginary mode at its own wavevectors.", "The remaining notes are on the crystal's structure and ground state.", "In r²SCAN, a gap as narrow as this crystal's is often half the real one, or less."]}, "run_times": {"this_property": ["Drawing of randomly displaced supercells: 1 s on 4 vCPUs (AMD EPYC).", "r²SCAN single point, 58 runs: from 15 s (48 atoms, 18 k-points) to 1.7 min (80 atoms, 50 k-points) on 16 vCPUs (AMD EPYC), summing to 37 min.", "r²SCAN DFPT permittivity and Born charges with their ground state (16 atoms, 6×6×6 k-mesh, further k-points of its own for the field's response): 26 s on 16 vCPUs (AMD EPYC).", "phono3py and FourPhonon, phonon Boltzmann transport with three-phonon scattering and randomly sampled four-phonon processes, after a fit of force constants to given forces (16 atoms, 343 three-phonon q-points): 1.9 min on 16 vCPUs (AMD EPYC).", "Together these used 11 vCPU-hours."]}}